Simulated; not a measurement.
{"formula": "Sm3Ti3O8Se2", "space_group": "P2_1/m", "property": "Bader charges", "method": {"name": "r²SCAN+U (U = 1.4 eV on Ti), with Bader's analysis of the density", "program": "our DFT code", "known_error": "In our tests on ten compounds of lanthanides with 4f in the core, our DFT code's charge on the lanthanide was 0.03 to 0.08 e higher than VASP's, and no other element's differed by more."}, "notes": ["Sites are numbered by element in the order of the structure's list, and are given only where an element's atoms differ by 0.05 e or more.", "A Bader charge is not an oxidation state: in a salt it's usually smaller, and in an alloy it also counts how the atoms share the space.", "Our own script averages the atoms' charges, and gives any maximum of the density on a bond between two like atoms of a non-metal or metalloid to those atoms.", "The remaining notes are on the crystal's structure and ground state.", "Sm is calculated as trivalent, with its 4f electrons held in the core, so their moment and levels are left out. Its PAW file is pslibrary's, regenerated with an added f projector that was set by agreement with VASP.", "Sm's empty 4f level may really lie below the conduction band, and narrow the gap.", "r²SCAN+U can choose the wrong magnetic order, or give one to a crystal that really has none.", "A U can give moments to a compound with one d electron that really has none, as it does the metal SrVO₃, and VO₂, whose ions really pair."], "structure": {"cell": {"a": 9.874, "b": 3.857, "c": 13.457, "beta": 111.08}, "sites": [["Sm", "2e", 0.0502, 0.25, 0.1624], ["Sm", "2e", 0.4113, 0.25, 0.5919], ["Sm", "2e", 0.5865, 0.25, 0.9165], ["Ti", "2e", 0.6831, 0.25, 0.2288], ["Ti", "2e", 0.8074, 0.25, 0.5977], ["Ti", "2e", 0.9465, 0.25, 0.4028], ["O", "2e", 0.0017, 0.25, 0.5718], ["O", "2e", 0.1771, 0.25, 0.4284], ["O", "2e", 0.3617, 0.25, 0.7644], ["O", "2e", 0.5559, 0.25, 0.0831], ["O", "2e", 0.6106, 0.25, 0.5306], ["O", "2e", 0.7381, 0.25, 0.3874], ["O", "2e", 0.8729, 0.25, 0.2432], ["O", "2e", 0.8803, 0.25, 0.74], ["Se", "2e", 0.1613, 0.25, 0.9825], ["Se", "2e", 0.3859, 0.25, 0.2524]], "relaxed_in": "r²SCAN+U (U = 1.4 eV on Ti)", "starting_structure": "a calculated one from the Materials Project"}, "values": {"mean_charges_e": {"Sm": 2.11, "Ti": 2.23, "O": -1.31, "Se": -1.29}, "charges_of_unlike_sites_e": {"Sm1": 2.09, "Sm2": 2.17, "Sm3": 2.08, "Ti1": 2.3, "Ti2": 2.32, "Ti3": 2.07, "O1": -1.34, "O2": -1.33, "O3": -1.33, "O4": -1.34, "O5": -1.28, "O6": -1.35, "O7": -1.23, "O8": -1.25}, "mean_basin_volumes_Å3": {"Sm": 16.0, "Ti": 7.6, "O": 13.2, "Se": 31.3}}, "ground_state": {"method": "r²SCAN+U", "program": "our DFT code", "energy_above_hull_meV_per_atom": 0, "magnetic_order_without_4f_moments": "antiferromagnetic"}, "run_times": {"this_property": ["Our DFT code, r²SCAN+U single point with Bader charges (32 atoms, 80 k-points, spin-polarised): 4.4 min on 16 vCPUs (Intel Xeon)."]}}